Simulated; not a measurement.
{"formula": "Ba4OSe3", "space_group": "Pmm2", "property": "piezoelectric response", "method": {"name": "r²SCAN+rVV10, from the Berry phases and stresses of strained cells, the Born charges and the vibrations at Γ, at 0 K, with the response to a field in r²SCAN", "program": "dft", "known_error": "In our tests of r²SCAN on three crystals like wurtzite, d₃₃ was 2 to 20% from the measured one, and a soft crystal's coefficients, or those whose electrons' and atoms' parts largely cancel, can be much further off."}, "notes": ["The remaining notes are on the crystal's structure and ground state.", "The gap in r²SCAN+rVV10 is typically 20 to 30% too narrow, by our tests."], "structure": {"cell": {"a": 4.442, "b": 9.029, "c": 6.563}, "sites": [["Ba", "1a", 0, 0, 0], ["Ba", "1b", 0, 0.5, 0.0693], ["Ba", "2h", 0.5, 0.2184, 0.5637], ["O", "1a", 0, 0, 0.6225], ["Se", "1b", 0, 0.5, 0.5705], ["Se", "2h", 0.5, 0.2449, 0.0714]], "relaxed_in": "r²SCAN+rVV10", "starting_structure": "a calculated one from the Open Quantum Materials Database"}, "values": {"largest_longitudinal_e_C_per_m2": null, "largest_longitudinal_d_pC_per_N": null, "largest_shear_d_pC_per_N": null, "size_of_hydrostatic_d_pC_per_N": null, "largest_longitudinal_g_mV_m_per_N": null, "largest_thickness_coupling_k2_percent": null, "largest_shear_thickness_coupling_k2_percent": null, "largest_clamped_film_e31f_C_per_m2": null, "largest_harvesting_figure_GPa": null, "e_C_per_m2": null, "d_pC_per_N": null}, "ground_state": {"method": "r²SCAN+rVV10", "program": "dft", "energy_above_hull_meV_per_atom": 119, "magnetic_order": "none"}, "notes_on_the_results": {"notes": ["No reliable coefficients were found. A vibration at Γ is imaginary, at 99i cm⁻¹, so in r²SCAN+rVV10 the crystal would distort, unless zero-point motion or heat holds it. The response to a strain is given only at a minimum. That vibration's kinetic energy is 80% O and 19% Ba. Moving the atoms along the vibration at 99i cm⁻¹ would lower the space group to Pm.", "The remaining notes are on the crystal's structure and ground state.", "The crystal's relaxation began in space group Pm with 8 atoms in the primitive cell, and ended within 0.03 Å of the higher symmetry of space group Pmm2."]}, "run_times": {"this_property": ["r²SCAN+rVV10 finite-difference Γ-point phonons with their ground state (8 atoms, 60 k-points): 18 min on 16 vCPUs (Intel Xeon).", "r²SCAN DFPT permittivity and Born charges with their ground state (8 atoms, 60 k-points, 240-point k-mesh for the field's response in a reduced basis, 576-point k-mesh for the sum of the electric susceptibility): 2.9 min on 16 vCPUs (Intel Xeon).", "Together these used 5.6 vCPU-hours."]}}